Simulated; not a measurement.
{"formula": "AlN", "space_group": "P6_3mc", "property": "point defect", "of": {"defect": "Na on Al's site"}, "method": {"name": "DD-RSH-CAM supercell at one k-point, with the atoms relaxed from where r²SCAN left them after a search in PBEsol, and corrected for its size, with r²SCAN's changes of energy in a larger supercell of 156 atoms", "program": "VASP 6.6.1, with our DFT code for the band gap and the permittivities, and pydefect 0.10.1 for the correction", "known_error": "This sort of defect wasn't checked systematically, but donors' levels deeper than 0.1 eV were 0.4 eV from measured ones on average, and anion vacancies' 0.2 eV; those tests had no larger supercell and no relaxation in the hybrid. This method failed a later check on impurities of many sorts, though it would have passed without the cases in Ge. It missed 6 of 24 measured levels, and we allowed at most a fifth. With each missed one put at a band edge, it was off by 19% of the gap on average, and a guess of mid-gap by 28%. That leaves out 82 more, which it hadn't settled or hadn't been run for. Of the 17 in hosts other than Ge it missed 3, and was off by 14%, against that guess's 25%."}, "notes": ["Charges from +2 to −2 were calculated, in a supercell of 64 atoms whose images lie 9.6 Å apart. There, at one mean-value k-point, away from Γ, VASP relaxed 22 defect structures with PBEsol, and then, with r²SCAN, the best at each charge that the defect held. A relaxation stops, often at its first step in the second functional, once it is predicted to gain under 4 meV more in the first or 8 meV in the second, and that gain is counted. One that runs out of steps may have up to 50 meV left. The size correction (after Kumagai and Oba) uses a static permittivity of 7.7 to 9.1 by axis.", "Each charge's spin was chosen at a k-point that splits degenerate levels, and in PBEsol unless another came close there, so a higher one may be the true one. Only the nearest neighbours are listed, so longer bonds may be left out.", "The remaining notes are on the crystal's structure and ground state.", "The gap in r²SCAN is typically 20 to 30% too narrow, by our tests."], "caution": "Some of these results are doubtful; see the notes after them.", "structure": {"cell": {"a": 3.107, "c": 4.979}, "sites": [["Al", "2b", "1/3", "2/3", 0], ["N", "2b", "1/3", "2/3", 0.3816]], "relaxed_in": "r²SCAN", "starting_structure": "a measured one from the Crystallography Open Database"}, "values": {"host_band_gap_eV": 6.47, "stable_charges": null, "transition_levels": [{"charges": "+1/-1", "above_valence_band_eV": null, "below_conduction_band_eV": null}, {"charges": "-1/-2", "above_valence_band_eV": 2.6, "below_conduction_band_eV": 3.87}], "capture_of_a_carrier": {"charge_before": -1, "captures": "electron", "zero_phonon_line_eV": 3.87, "relaxation_energy_eV": 0.88, "mean_phonon_energy_meV": 79, "huang_rhys_factor": 11.2, "classical_barrier_to_nonradiative_capture_eV": 2.54, "emission_peak_if_radiative_eV": 2.99, "emission_width_at_300_K_eV": 0.65}}, "ground_state": {"method": "r²SCAN", "program": "our DFT code", "energy_above_hull_meV_per_atom": 0, "magnetic_order": "none"}, "notes_on_the_results": {"notes": ["VASP then relaxed the perfect cell and six of the defect's structures in DD-RSH-CAM, on the same lattice. The perfect cell's atoms hardly moved. The valence-band top is the perfect cell's highest level, moved by r²SCAN's step from its k-point to the true top, and the gap of 6.5 eV is DD-RSH-CAM's by our DFT code. DD-RSH-CAM's share of exact exchange falls from 100% at short range to 24% at long range, which is the inverse of the crystal's electronic permittivity, and is half way between at 0.3 Å.", "With r²SCAN, VASP also relaxed the states that are stable or nearly so in a larger supercell, of 156 atoms whose images lie 12.3 Å apart, and corrected them likewise. That changed their energies by +0.04 eV at −1 and −0.01 eV at −2. DD-RSH-CAM wasn't run in that cell, and its energies at those charges are given the same changes.", "As the Fermi level rises through the gap, the defect's charge seems to go from +1 to −1, then −2. (+1/−1) isn't settled: at a charge of 0, a further hole may well be held like the one before it, but this method can't show by how much. Whatever that state's energy, the charges +1 and −1 cross 1.89 eV above the valence-band top and 4.58 eV below the conduction-band bottom, so the acceptor level is at least that deep. The charge of +1 may not be stable at all, since the state at a charge of 0 may lie lower. (−1/−2) lies 2.60 eV above the valence-band top and 3.87 eV below the conduction-band bottom.", "Counting from the valence-band top, the study from r²SCAN's energies, in HSE06's gap of 5.6 eV, has (0/−1) not settled; (−1/−2) at 2.27 eV. That puts (−1/−2) 3.33 eV below HSE06's conduction-band bottom. That study's energy at a charge of −1 isn't plain r²SCAN's, whose self-interaction tends to spread a carrier. The trapped hole's energy is taken from its orbital, as calculated in the same structure without that carrier.", "At a charge of −2, it has 4 N at 2.17 to 2.21 Å, where Al had 4 N at 1.89 Å. At a charge of −1, with one unpaired electron and 76% of the atoms' spin on one N, it has 4 N at 2.16 to 2.22 Å, where Al had 4 N at 1.89 Å. At a charge of +1, with three unpaired electrons and 76% of the atoms' spin on three N, it has 4 N at 2.21 Å, where Al had 4 N at 1.89 Å.", "The defect's own relaxation in DD-RSH-CAM gained 0.10 eV at +2, 0.14 eV at +1, 0.02 eV at −1 and 0.02 eV at −2. With self-interaction taken out, the study in r²SCAN traps a hole 2.27 eV from the valence-band top, at a charge of −1. Methods can differ by half an eV or more on such a carrier, even on one structure.", "At a charge of −1 the defect can capture an electron from the conduction-band bottom, which frees 3.87 eV. The atoms then move, by 1.1 amu^½ Å in mass-weighted distance, and give 0.88 eV to phonons, so the emission peaks at 2.99 eV. Of that relaxation, 0.26 eV is the correction for the cell's size, mostly for the ions' polarisation beyond it. The motion and its forces are only those within the cell. By the forces that set off that motion, the phonons' mean energy is 79 meV, and so the Huang–Rhys factor is 11. That makes the band 0.62 eV wide at half its height in the cold, and 0.65 eV at 300 K. The two states' parabolas cross 2.5 eV up, which is the classical barrier to capture without light. Any error in DD-RSH-CAM's gap passes into these energies. Stiff modes rule the phonons' mean energy, so the Huang–Rhys factor is a lower bound. This hybrid's light wasn't checked against measurement.", "These further numbers aren't settled. A state at a charge of 0 isn't counted, since a carrier is held only weakly or loosely, and a distortion that wasn't calculated might trap it. If it is counted, then by DD-RSH-CAM's own states, at +2, +1, 0, −1 and −2, (+1/0) lies 1.64 eV above the valence-band top, and (0/−1) lies 2.14 eV above the valence-band top.", "This defect has no settled list of stable charges in HSE06 or DD-RSH-CAM, so the functionals aren't compared on those, or on whether it has donor or acceptor levels. The one level that can be compared is (−1/−2): r²SCAN, HSE06 and DD-RSH-CAM put it 41%, 33% and 40% of the way up their gaps, and differ by 8% of the gap. Levels that aren't settled in r²SCAN, HSE06 or DD-RSH-CAM are left out of this comparison, and the functionals may differ more on those. These results aren't independent: each hybrid starts from r²SCAN's structures and spins and tries no other charge, and r²SCAN takes HSE06's band edges.", "Across a series of dopants on Al's site in this crystal, r²SCAN, HSE06 and DD-RSH-CAM mostly agree on the trend of the levels that all three give as values. Among 11 dopants, 52 pairs of those levels have the same charges and lie at least 5% of the gap apart in some functional, and all three put 49 of these pairs in the same order. That leaves out any level that one of them doesn't settle, on which they may agree less. On whether a dopant can turn positive, negative, both or neither anywhere in the gap, they agree for 10 of the 13 whose stable charges all three give.", "The remaining notes are on the crystal's structure and ground state.", "Only estimates put some other structures of this formula higher, so one may still be lower. They rest partly on a stored DFT result in our DFT code's r²SCAN, and partly on structures that a learned potential relaxed, and DFT didn't."]}, "run_times": {"this_property": ["Our DFT code, r²SCAN DFPT permittivity and Born charges with their ground state (4 atoms, 320 k-points, further k-points of its own for the field's response): 12 s on 4 vCPUs (Intel Xeon).", "Our DFT code, RPA@r²SCAN dielectric matrix at one q-point with its ground state (4 atoms, 18 k-points, 374 empty bands, 150 eV screening cutoff): 3 s on 4 vCPUs (AMD EPYC).", "Our DFT code, DD-RSH-CAM single point (4 atoms, 144 k-points): 3 s on 16 vCPUs (AMD EPYC).", "Our DFT code, r²SCAN single point (4 atoms, 320 k-points): 4 s on 4 vCPUs (AMD EPYC).", "Our DFT code, HSE06 single point (4 atoms, 144 k-points): 3 s on 16 vCPUs (AMD EPYC).", "Our DFT code, r²SCAN single point with band energies (4 atoms, 600 k-points, bands at 4 k-points): 4 s on 4 vCPUs (AMD EPYC).", "Our DFT code, r²SCAN DFPT Γ-point phonons, permittivity and Born charges with their ground state (4 atoms, 320 k-points, further k-points of its own for the field's response): 8 s on 4 vCPUs (Intel Xeon).", "pydefect, finite-size charge corrections, 34 runs: 1 to 3 s each on 4 vCPUs, summing to 74 s.", "Its runs, timed or not, include those on the perfect crystal, and the semilocal search for the defect's structures."]}}